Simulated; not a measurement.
{"reaction": "B(nPr)3 → BH(nPr)2 + propene", "what": "β-Hydride elimination from nPr in tripropylborane, in the gas", "ligands": {"nPr": "propyl"}, "about": "Each species is calculated as one uncharged molecule in vacuum, in its lowest form found, whatever its form in a real solid, liquid or vapour. Molecules are chosen to fill series, and some have never been made.", "series": ["β-Hydride elimination from nPr in M(nPr)3, in the gas", "β-Hydride elimination from X in BX3, in the gas", "β-Hydride elimination from nPr in B(nPr)Z2, in the gas"], "method": {"program": "The DFT code, in Gaussian basis sets, with all electrons and scalar relativity (X2C).", "structures": "Shapes, conformers and spins were searched with the learned potential OrbMol-v2. The lowest few of each spin were then relaxed in PBE0-D3(BJ), which also gave the harmonic vibrations. That used x2c-TZVPPall on C and H, and the energies' basis on other atoms.", "energies": "Single points on those structures, each with a search for lower electronic states, in x2c-TZVPPall (quadruple zeta from K on) with added diffuse functions, and with no counterpoise correction. Open shells are unrestricted, and so is a singlet where that lowers it. Each species has the spin that is lowest in ωB97M-V, which is the main method. ωB97M(2) is a double hybrid.", "CCSD(T)": "On restricted Hartree–Fock orbitals, in x2c-TZVPPall, plus MP2's change on going to x2c-QZVPPall with added diffuse functions. Hf to Hg instead have cc-pwCVTZ-PP and cc-pwCVQZ-PP, with core potentials. The valence is correlated, with any shells just under it, and the rest is frozen. It isn't extrapolated to a complete basis.", "thermal_terms": "An ideal gas at 1 bar, of rigid rotors with PBE0-D3(BJ)'s unscaled harmonic vibrations. The entropy of modes under about 100 cm⁻¹ is damped by Grimme's formula. Only one conformer counts, so entropies and free energies of floppy molecules are rough. All the methods share these terms, and the spin–orbit shift.", "charges_and_bond_orders": "Intrinsic charges and spin populations come from the DFT code's own form of intrinsic atomic orbitals, and bond orders are Wiberg–Mayer indices in similar orbitals.", "spin_orbit_coupling": "Only degenerate radicals' first-order lowering is counted, from their PBE0 orbitals, or for a free atom from the DFT code's built-in PBE atom."}, "check_against_measurements": "This kind of step is unchecked, as the check had no such case. On 16 measured enthalpies of reductive elimination (of H2, CH4, SiH4 or a halogen, mostly from groups 13 and 14), ωB97M-V is off by a mean of 11 kJ/mol (3.7%), and passes the marks that were set beforehand.", "check_of_the_search": "Of 139 random reactions that were searched again, with 2.5 times the effort and other random starts, 0 of 263 species and 2 of 32 saddles came out over 4 kJ/mol lower. The largest fall in a barrier was 41 kJ/mol (13%). The reaction enthalpies moved by a mean of 0.1 kJ/mol (0.04%). That leaves out 1 whose repeat hadn't ended.", "products_less_reactants": {"enthalpy_at_298_K_kJ_per_mol": {"ωB97M-V": 123.6, "PBE0-D3(BJ)": 133.6, "r²SCAN-D4": 125.0, "ωB97M(2)": 123.6, "CCSD(T)": 119.9}, "agreement": "The 5 values agree on its sign. They span 14 kJ/mol, or 11% of ωB97M-V's.", "its_parts_kJ_per_mol": {"ωB97M-V electronic energy": 138.3, "spin–orbit shift": 0.0, "PBE0-D3(BJ) zero-point energy": -17.1, "heating to 298 K": 2.4}, "PBE0-D3(BJ)_entropy_at_298_K_J_per_mol_K": 185, "ωB97M-V_Gibbs_energy_at_1_bar_kJ_per_mol": {"298 K": 69, "500 K": 30, "700 K": -9}, "D3(BJ)_dispersion's_part_of_PBE0's_value_kJ_per_mol": 16.3}, "barrier": {"path": "One step, in the reactant's spin, in which a hydrogen moves from the ligand's β carbon to the centre, through a four-membered ring. No other mechanism was searched, and one may be faster.", "search": "It's the lowest found in 48 tries with the learned potential OrbMol-v2, refined in ωB97M-V. Only the potential's own saddle, which lies close by, was followed downhill to both sides.", "check_against_measurements": "A check on 9 measured activation energies (of β-hydride elimination from alkyls of B, Al and Ga, and of the decay of SiH4, Si2H6 and GeH4) missed its marks, as only 5 gave a saddle in PBE0. With ωB97M-V added for such saddles, 9 of the same cases give one, and ωB97M-V is off by a mean of 10 kJ/mol (6.3%), and most on Si2H6, whose saddle lies under its products. Its changes between like molecules are 83% off, and too few are clear for a verdict.", "notes": ["PBE0-D3(BJ) gave no saddle here that could be followed down to both sides, so for this barrier the structures and vibrations of the saddle and the reactants are ωB97M-V's.", "In enthalpy the saddle lies below the separate products, so parting those takes more than this barrier."], "from_the_separate_reactants_to_the_saddle_without_tunnelling": {"enthalpy_at_298_K_kJ_per_mol": {"ωB97M-V": 120.9, "PBE0-D3(BJ)": 115.8, "r²SCAN-D4": 111.0, "ωB97M(2)": 121.0, "CCSD(T)": 120.8}, "agreement": "The 5 values agree on its sign. They span 10 kJ/mol, or 8% of ωB97M-V's.", "its_parts_kJ_per_mol": {"ωB97M-V electronic energy": 127.3, "spin–orbit shift": 0.0, "ωB97M-V zero-point energy": -4.5, "heating to 298 K": -1.9}, "ωB97M-V_entropy_at_298_K_J_per_mol_K": -14, "ωB97M-V_Gibbs_energy_at_1_bar_kJ_per_mol": {"298 K": 125, "500 K": 127, "700 K": 130}, "D3(BJ)_dispersion's_part_of_PBE0's_value_kJ_per_mol": -1.6}, "saddle_in_ωB97M-V_with_PBE0's_charges_and_orders": {"imaginary_wavenumber_cm⁻¹": 220, "breaking": [{"bond": "C–H", "length_Å": 1.857, "order": 0.11}, {"bond": "B–C", "length_Å": 1.829, "order": 0.54}], "forming": [{"bond": "B–H", "length_Å": 1.232, "order": 0.77}], "moving_hydrogen's_intrinsic_charge_e": 0.07, "centre's_intrinsic_charge_e": -0.01, "atoms_Å": "B 0.000 0.000 0.000; C -2.602 2.791 -1.154; C -1.357 1.911 -1.151; C -1.333 0.902 -0.002; H -2.676 3.359 -0.225; H -3.505 2.185 -1.241; H -2.596 3.502 -1.981; H -0.467 2.544 -1.096; H -1.283 1.374 -2.102; H -1.432 1.450 0.943; H -2.230 0.272 -0.070; C 0.915 -2.754 -0.145; C -0.232 -1.900 0.298; C -0.197 -1.122 1.431; H 0.936 -2.875 -1.225; H 1.863 -2.334 0.185; H 0.807 -3.741 0.310; H 0.014 -0.646 -1.049; H -1.196 -2.119 -0.144; H 0.709 -1.084 2.019; H -1.111 -0.818 1.918; C 2.914 2.322 1.475; C 1.541 1.672 1.349; C 1.447 0.686 0.185; H 3.169 2.865 0.562; H 3.688 1.569 1.634; H 2.958 3.027 2.306; H 1.294 1.166 2.288; H 0.783 2.450 1.226; H 1.691 1.225 -0.738; H 2.241 -0.064 0.290"}}, "rates": {"method": "Transition-state theory for this one path, with no tunnelling or recrossing. It's capped where the step or its reverse would outrun the collisions of hard spheres 5 Å across. It's the forward rate alone, in the high-pressure limit, so a small molecule at a reactor's pressure can be far slower, and a surface far faster. The rates aren't checked against measurements, and an error of 10 kJ/mol changes one 8-fold at 300 °C. The methods share their entropies, whose error can be tenfold too, and isn't in the spread.", "200 °C": {"log10_of_the_rate_per_s": {"ωB97M-V": -1.0, "PBE0-D3(BJ)": -0.5, "r²SCAN-D4": 0.1, "ωB97M(2)": -1.0, "CCSD(T)": -1.0}, "spread_across_methods_in_powers_of_ten": 1.1, "in_ωB97M-V": {"set_by": "the saddle", "ΔH_kJ_per_mol": 120, "log10_of_the_prefactor_of_exp(−ΔH/RT)_per_s": 12.2}}, "300 °C": {"log10_of_the_rate_per_s": {"ωB97M-V": 1.4, "PBE0-D3(BJ)": 1.9, "r²SCAN-D4": 2.3, "ωB97M(2)": 1.4, "CCSD(T)": 1.4}, "spread_across_methods_in_powers_of_ten": 0.9, "in_ωB97M-V": {"set_by": "the saddle", "ΔH_kJ_per_mol": 119, "log10_of_the_prefactor_of_exp(−ΔH/RT)_per_s": 12.3}}, "400 °C": {"log10_of_the_rate_per_s": {"ωB97M-V": 3.1, "PBE0-D3(BJ)": 3.5, "r²SCAN-D4": 3.9, "ωB97M(2)": 3.1, "CCSD(T)": 3.1}, "spread_across_methods_in_powers_of_ten": 0.8, "in_ωB97M-V": {"set_by": "the saddle", "ΔH_kJ_per_mol": 119, "log10_of_the_prefactor_of_exp(−ΔH/RT)_per_s": 12.3}}}, "species": [{"species": "B(nPr)3", "name": "tripropylborane", "formula": "C9H21B", "spin": "singlet", "starts_relaxed": {"by the learned potential": 48, "by DFT, until clearly higher": 2}, "in_PBE0-D3(BJ)": {"bonds_to_the_centre": [{"ligand": "nPr", "count": 3, "distances_Å": {"B–C": 1.575}, "bond_order": 1.01, "relaxed_force_constant_N_per_m": 352, "ligand's_intrinsic_charge_e": -0.12}], "angles_degrees": {"C–B–C": [119, 120, 121]}, "centre's_charge_e": {"intrinsic": 0.36, "Bader": 1.98}, "dipole_moment_D": 0.3, "highest_filled_level_eV": -7.77, "orbital_gap_eV": 7.46, "zero_point_energy_kJ_per_mol": 749.5, "entropy_at_298_K_J_per_mol_K": 485, "strongest_harmonic_infrared_bands_[cm⁻¹,km/mol]": [[1374, 88], [2975, 50], [3038, 165], [3109, 194], [3117, 79]], "atoms_Å": "B 0.000 0.000 0.000; C -3.761 1.305 0.414; C -2.650 0.299 0.163; C -1.259 0.908 0.267; H -3.717 2.124 -0.308; H -3.672 1.744 1.410; H -4.750 0.847 0.338; H -2.783 -0.150 -0.827; H -2.743 -0.526 0.875; H -1.187 1.779 -0.401; H -1.131 1.354 1.265; C 1.423 -2.719 1.157; C 1.011 -2.453 -0.282; C -0.188 -1.517 -0.369; H 2.289 -3.381 1.216; H 1.677 -1.791 1.674; H 0.607 -3.188 1.712; H 1.856 -2.030 -0.834; H 0.782 -3.405 -0.770; H -1.032 -1.940 0.190; H -0.565 -1.482 -1.406; C 1.742 1.618 2.275; C 1.654 1.930 0.790; C 1.422 0.676 -0.046; H 2.568 0.932 2.479; H 0.827 1.142 2.637; H 1.904 2.519 2.870; H 0.850 2.651 0.615; H 2.577 2.427 0.476; H 1.526 0.927 -1.117; H 2.227 -0.042 0.139"}}, {"species": "BH(nPr)2", "name": "dipropylborane", "formula": "C6H15B", "spin": "singlet", "starts_relaxed": {"by the learned potential": 32, "by DFT, until clearly higher": 3}, "in_PBE0-D3(BJ)": {"bonds_to_the_centre": [{"ligand": "H", "count": 1, "distances_Å": {"B–H": 1.206}, "bond_order": 0.96, "relaxed_force_constant_N_per_m": 350, "ligand's_intrinsic_charge_e": 0.0}, {"ligand": "nPr", "count": 2, "distances_Å": {"B–C": 1.559}, "bond_order": 1.04, "relaxed_force_constant_N_per_m": 370, "ligand's_intrinsic_charge_e": -0.11}], "angles_degrees": {"C–B–C": [124], "C–B–H": [117, 119]}, "centre's_charge_e": {"intrinsic": 0.21, "Bader": 1.96}, "dipole_moment_D": 0.51, "highest_filled_level_eV": -8.14, "orbital_gap_eV": 7.54, "zero_point_energy_kJ_per_mol": 523.1, "entropy_at_298_K_J_per_mol_K": 406, "strongest_harmonic_infrared_bands_[cm⁻¹,km/mol]": [[1372, 83], [2541, 154], [3036, 111], [3107, 96], [3116, 77]], "atoms_Å": "B 0.000 0.000 0.000; H -0.719 0.950 0.184; C 0.117 1.144 -2.995; C -0.742 -0.017 -2.522; C -0.099 -0.760 -1.357; H -0.345 1.679 -3.827; H 1.099 0.795 -3.327; H 0.279 1.863 -2.187; H -0.924 -0.700 -3.358; H -1.722 0.359 -2.212; H -0.706 -1.645 -1.092; H 0.867 -1.189 -1.652; C 2.661 -1.945 2.247; C 1.838 -1.635 1.008; C 0.923 -0.431 1.182; H 3.311 -2.810 2.097; H 3.294 -1.096 2.518; H 2.015 -2.157 3.103; H 1.241 -2.512 0.738; H 2.509 -1.464 0.160; H 0.275 -0.568 2.062; H 1.512 0.458 1.460"}}, {"species": "propene", "name": "propene", "formula": "C3H6", "smiles": "C=CC", "spin": "singlet"}], "run_times": ["search over shapes, conformers and spins, with the learned potential OrbMol-v2, 3 runs (9 to 31 atoms): 18 to 223 s each on 4 vCPUs (AMD EPYC).", "PBE0-D3(BJ) relaxations and vibrations, in the DFT code (31 atoms): 127 s on 16 vCPUs (AMD EPYC).", "single points in four functionals, with PBE0's charges and bond orders, in the DFT code, 3 runs (31 atoms): 112 to 170 s each on 16 vCPUs (AMD EPYC).", "PBE0-D3(BJ) relaxations and vibrations, in the DFT code (22 atoms): 108 s on 8 vCPUs (AMD EPYC).", "single points in four functionals, with PBE0's charges and bond orders, in the DFT code (22 atoms): 116 s on 8 vCPUs (AMD EPYC).", "PBE0-D3(BJ) relaxations and vibrations, in the DFT code (9 atoms): 12 s on 4 vCPUs (AMD EPYC).", "single points in four functionals, with PBE0's charges and bond orders, in the DFT code (9 atoms): 27 s on 4 vCPUs (AMD EPYC).", "CCSD(T) in a triple-zeta basis, and MP2 in a quadruple-zeta one, in the DFT code, 3 runs (31 atoms): 29 to 40 s each on one H200.", "CCSD(T) in a triple-zeta basis, and MP2 in a quadruple-zeta one, in the DFT code (22 atoms): 392 s on 16 vCPUs (AMD EPYC).", "CCSD(T) in a triple-zeta basis, and MP2 in a quadruple-zeta one, in the DFT code (9 atoms): 7 s on 8 vCPUs (AMD EPYC).", "search for the saddle point, with the learned potential OrbMol-v2 (31 atoms): 1,043 s on 4 vCPUs (AMD EPYC).", "PBE0-D3(BJ) saddle search and vibrations, in the DFT code (31 atoms): 655 s on 16 vCPUs (AMD EPYC).", "ωB97M-V saddle search, relaxations and vibrations, in the DFT code (31 atoms): 363 s on 16 vCPUs (AMD EPYC)."]}